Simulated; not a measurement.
{"formula": "Sb2F7", "space_group": "P2_1/m", "property": "Seebeck coefficient against doping and temperature", "of": {"carriers": "electrons"}, "method": {"name": "Boltzmann equation at a constant relaxation time, on r²SCAN's bands with spin–orbit coupling and without rVV10", "program": "The DFT code and BoltzTraP2 26.3.1", "known_error": "In our only tests with gaps over 1 eV in r²SCAN, on three oxides and TiCoSb, whose gaps reach 2.2 eV, it fell short of all 14 measured coefficients, typically by a third. Our checks add no k-points between the lines that a note describes, so a value can occasionally be off by several times what they show, above all where many bands cross near an edge, as in a supercell."}, "notes": ["Each mass is that of one parabolic band with as many electrons and the same conductivity or Seebeck coefficient.", "The values without an axis are for grains of all orientations side by side. In so low a symmetry the axes are the conductivity's principal ones, which are found anew at each doping and temperature.", "While one sign of carrier conducts, the coefficient depends on how the relaxation time changes with energy, and not on its length. The second set of values has scattering in proportion to the density of states, which in doped crystals missed measurements by more, nearly always falling short, and sometimes had the wrong sign.", "The highest power factor is sought among the dopings of 10¹⁷ to 10²¹ per cm³ that give the coefficient the carriers' own sign, and leave the Fermi level within 0.5 eV of the gap.", "Doping only moves the Fermi level in the static crystal's bands, which is crude at 10²¹ per cm³. Phonon drag and polarons are left out, and whether the crystal can be so doped or so heated isn't calculated.", "The remaining notes are on the crystal's structure and ground state.", "The gap of a halide in r²SCAN+rVV10 is typically 25 to 35% too narrow, by our tests."], "structure": {"cell": {"a": 4.664, "b": 10.726, "c": 10.687, "beta": 95.44}, "sites": [["Sb", "2e", 0.0788, 0.25, 0.4776], ["Sb", "2e", 0.6478, 0.25, 0.0795], ["Sb", "4f", 0.3055, 0.5608, 0.2274], ["F", "2e", 0.3424, 0.25, 0.624], ["F", "2e", 0.3667, 0.25, 0.935], ["F", "2e", 0.8087, 0.25, 0.3344], ["F", "2e", 0.8511, 0.25, 0.7868], ["F", "4f", 0.0905, 0.0091, 0.7829], ["F", "4f", 0.1367, 0.6246, 0.4476], ["F", "4f", 0.2434, 0.5803, 0.0414], ["F", "4f", 0.2955, 0.1241, 0.4062], ["F", "4f", 0.367, 0.129, 0.1512]], "relaxed_in": "r²SCAN+rVV10", "starting_structure": "a calculated one from the Materials Project"}, "values": {"net_doping_per_cm3": [1e+18, 1e+19, 1e+20, 1e+21], "seebeck_coefficient_microvolt_per_K": {"300 K": [-650, -452, -260, -94], "600 K": [-727, -528, -331, -137], "900 K": [-754, -555, -357, -156]}, "seebeck_coefficient_with_scattering_by_density_of_states_microvolt_per_K": {"300 K": [-576, -379, -189, -65], "600 K": [-687, -489, -294, -129], "900 K": [-744, -546, -350, -167]}, "seebeck_coefficient_by_axis_microvolt_per_K": {"best conducting": {"300 K": [-672, -474, -282, -106], "600 K": [-739, -540, -342, -142], "900 K": [-759, -561, -362, -158]}, "second": {"300 K": [-620, -422, -228, -56], "600 K": [-688, -490, -292, -104], "900 K": [-726, -528, -331, -164]}, "third": {"300 K": [-642, -444, -252, -106], "600 K": [-744, -546, -350, -158], "900 K": [-769, -570, -370, -136]}}, "conductivity_over_relaxation_time_1e18_per_ohm_m_s": {"300 K": [0.01, 0.1, 1.0, 8.3], "600 K": [0.008, 0.08, 0.79, 6.9], "900 K": [0.0066, 0.066, 0.66, 5.9]}, "conductivity_over_relaxation_time_by_axis_1e18_per_ohm_m_s": {"best conducting": {"300 K": [0.016, 0.16, 1.6, 16], "600 K": [0.014, 0.14, 1.4, 13], "900 K": [0.012, 0.12, 1.2, 11]}, "second": {"300 K": [0.011, 0.11, 0.99, 5.9], "600 K": [0.0062, 0.062, 0.6, 4.3], "900 K": [0.0043, 0.043, 0.42, 3.6]}, "third": {"300 K": [0.0043, 0.043, 0.42, 3.2], "600 K": [0.0035, 0.035, 0.34, 3.1], "900 K": [0.0032, 0.032, 0.31, 2.7]}}, "fermi_level_above_the_conduction_band_bottom_eV": {"300 K": [-0.13, -0.07, 0.0, 0.09], "600 K": [-0.32, -0.2, -0.08, 0.07], "900 K": [-0.53, -0.35, -0.17, 0.03]}, "conductivity_mass_in_electron_masses": {"300 K": [2.7, 2.7, 2.8, 3.4], "600 K": [3.5, 3.5, 3.6, 4.1], "900 K": [4.2, 4.2, 4.3, 4.8]}, "seebeck_mass_in_electron_masses": {"300 K": [3.4, 3.4, 3.4, 3.4], "600 K": [3.0, 3.0, 3.0, 2.7], "900 K": [2.5, 2.5, 2.5, 2.1]}, "highest_power_factor_over_relaxation_time_1e10_W_per_m_K2_s": {"300 K": 9.2, "600 K": 14, "900 K": 15}, "doping_at_that_power_factor_per_cm3": {"300 K": 4e+20, "600 K": 6e+20, "900 K": 7e+20}, "seebeck_coefficient_at_that_power_factor_microvolt_per_K": {"300 K": -154, "600 K": -185, "900 K": -193}, "gap_of_these_bands_eV": 4.5}, "ground_state": {"method": "r²SCAN+rVV10", "program": "dft", "energy_above_hull_meV_per_atom": 0, "magnetic_order": "none"}, "notes_on_the_results": {"notes": ["The bands have a gap of 4.50 eV, against a gap of 4.49 eV without spin–orbit coupling.", "Within 0.3 eV of their bottom, the conduction bands have minima at Γ (one valley), at the zone-boundary point k = (0.5, 0, 0) (one valley, 0.04 eV higher) and at Γ (one valley, 0.11 eV higher). Here k is in the reciprocal axes of the conventional cell. Valleys with a barrier of under 15 meV between them count as one. Where two bands cross, the interpolation can make the crossing look like a valley.", "The sums count the calculated bands' states within 1.2 eV of the band edges, with BoltzTraP2's limit on the Fermi function's argument (fd._FD_XMAX) set to 60. For the second set, our script finds the mean squared velocity at each energy in bins of 0.005 meV, on up to eight randomly shifted k-meshes.", "BoltzTraP2 interpolated the bands from 350 k-points that symmetry leaves distinct, and misses further points near the edges by about 1 meV. The crystal's lattice planes lie up to 10.7 Å apart, so each k-point near a band edge was put on a line of 12 across the zone, at right angles to those planes. As a check, the sums were repeated with lines of half as many, and with a Fourier series that is smoother from one line to the next, each time with other random shifts. That changes the given tables of Seebeck coefficients and conductivities by 4% or less, with a coefficient's size taken as at least 86 μV/K and at most 500."]}, "run_times": {"this_property": ["r²SCAN single point, 2 runs (36 atoms): 13 s (20 k-points) and 61 s (72 k-points) on 4 vCPUs.", "r²SCAN single point with band energies (36 atoms, 20 k-points, bands at 75 k-points): 3 s on one H100 GPU.", "r²SCAN single point with band energies (36 atoms, 20 k-points, bands at 10 k-points): 31 s on 4 vCPUs (Intel Xeon 6975P-C).", "r²SCAN+SOC single point with band energies, 3 runs (36 atoms, 20 k-points): from 34 s (bands at 26 k-points) to 2.2 min (bands at 78 k-points) on 16 vCPUs (Intel Xeon), summing to 5.0 min.", "r²SCAN+SOC single point with band energies, 2 runs (36 atoms, 20 k-points): 1.8 min (bands at 105 k-points) and 2.4 min (bands at 104 k-points) on 16 vCPUs (Intel Xeon).", "BoltzTraP2, band interpolation and Boltzmann transport, 3 runs (36 atoms, 10 bands): from 11 s to 13 s (both of those: 350 irreducible k-points) on 4 vCPUs (AMD EPYC), summing to 36 s.", "BoltzTraP2, band interpolation and search for valleys (36 atoms, 10 bands, 147 irreducible k-points): 2 s on 4 vCPUs (Intel Xeon).", "Together these used 2.6 vCPU-hours and 3 s of an H100."]}}